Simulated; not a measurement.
{"formula": "Sc4MgAgIn2", "space_group": "R-3m", "property": "electric field gradients and quadrupole couplings", "method": {"name": "r²SCAN", "program": "dft", "known_error": "In our tests on 74 crystals, none a known magnet or with a U, 83 quadrupole couplings lay typically 10% from the measured ones, but small ones can be far off, and in four salts with nearly degenerate d orbitals Fe's Mössbauer splittings were mostly 1.6 to 3 times too large."}, "notes": ["The gradients are for atoms at rest. Vzz is the tensor's principal value of largest size. A coupling is the size of eQVzz/h, for the isotope's tabulated quadrupole moment Q (Stone, IAEA, INDC(NDS)-0833, 2021). A site's number counts its element's sites in the structure's order.", "Spin–orbit coupling is left out, which can move the gradients at and beside In. In our tests it moved some heavy elements' by next to nothing, and Bi's in Bi₂Se₃ by over half."], "caution": "Some of these results are doubtful; see the notes after them.", "values": {"sites": {"Sc1": {"Vzz_1e21_V_per_m2": 0.45, "asymmetry": 0.0, "isotope": "45Sc", "quadrupole_coupling_size_MHz": 2.37, "highest_NQR_line_MHz": 0.508}, "Sc2": {"Vzz_1e21_V_per_m2": -0.66, "asymmetry": 0.0, "isotope": "45Sc", "quadrupole_coupling_size_MHz": 3.53, "highest_NQR_line_MHz": 0.757}, "Mg": {"Vzz_1e21_V_per_m2": -0.35, "asymmetry": 0.0, "isotope": "25Mg", "quadrupole_coupling_size_MHz": 1.69, "highest_NQR_line_MHz": 0.507}, "Ag": {"Vzz_1e21_V_per_m2": 2.73, "asymmetry": 0.0}, "In": {"Vzz_1e21_V_per_m2": 0.09, "asymmetry": 0.0, "Vzz_axis": "along c (towards a neighbouring Sc)", "isotope": "115In", "quadrupole_coupling_size_MHz": 1.71, "highest_NQR_line_MHz": 0.284}}}, "structure": {"cell": {"a": 4.977, "c": 24.385}, "sites": [["Sc", "6c", 0, 0, 0.1292], ["Sc", "6c", 0, 0, 0.3802], ["Mg", "3a", 0, 0, 0], ["Ag", "3b", 0, 0, 0.5], ["In", "6c", 0, 0, 0.2548]], "relaxed_in": "r²SCAN", "starting_structure": "a calculated one from the Alexandria database"}, "ground_state": {"method": "r²SCAN", "program": "dft", "energy_above_hull_meV_per_atom": 18, "magnetic_order": "ferromagnetic", "kind_of_order_is_decided_in_this_method": false}, "notes_on_the_results": {"notes": ["The run for the nuclei lost most of the crystal's weak moments, so its values aren't those of the magnetic state.", "By Löwdin's projections, In's p orbital along the axis of Vzz holds 1.07 electrons, and the two across it 1.07 each on average. These counts move charge from anions to cations, so they compare only between sites with like neighbours, and to about 0.03 electron. In our tests an imbalance of under 0.2 electron followed the gradient poorly.", "At Sc1, Sc2, Mg and Ag, a coarser mesh of k-points may change the gradient by up to a quarter, or by 0.04 × 10²¹ V/m² where it is small.", "The remaining notes are on the crystal's structure and ground state.", "The magnetic order is undecided, since the lowest states are too close to rank with confidence. DFT often gives a metal weak moments that the real one lacks, so this one's may not be real."]}, "run_times": {"this_property": ["r²SCAN single point with electric field gradients, 2 runs (8 atoms, spin-polarised): 64 s (1,323 k-points) and 1.8 min (2,704 k-points) on 16 vCPUs (AMD EPYC).", "r²SCAN single point (8 atoms, 500 k-points, spin-polarised): 1.9 min on 4 vCPUs (AMD EPYC).", "Together these used 53 vCPU-minutes."]}}